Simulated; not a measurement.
{"formula": "Mg5MnSe6", "space_group": "C2/m", "property": "relaxed structure and formation energy", "method": {"name": "r²SCAN", "program": "dft", "known_error": "On compounds other than oxides and halides in our tests, it missed measured formation enthalpies by 0.06 eV per atom and volumes by 1.6% on average. Its competing phases and elements may have used any of our builds. Put on one zero, their energies agreed within 0.13 meV per atom in nine of ten, but about one magnetic run in fifty ended in another state."}, "notes": ["A learned potential took the relaxation's first steps, and DFT finished it. No distortion of lower symmetry was looked for, except any that an order of spins or orbitals brings, so the crystal may be unstable against one.", "The hull is built from a list of measured and predicted phases of these elements, in the same method. Most of those were relaxed by a learned potential and then loosely by DFT, which in a few left the potential's cell as it was.", "In our tests the cohesive energies of 22 transition metals missed by 0.4 eV per atom on average, and a compound carries its elements' errors in proportion.", "A label such as Mg1 counts that element's sites, in the structure's order.", "The formation energy is relative to hcp Mg, antiferromagnetic δ-Mn (lower in r²SCAN than its usual form) and trigonal Se.", "Our list of phases has no other structure of this formula, so none was compared.", "Its gap is called direct or indirect in the zone of the magnetic cell, which is twice as large as the crystal's primitive cell and folds its bands.", "r²SCAN can choose the wrong magnetic order, or give one to a crystal that really has none."], "caution": "Some of these results are doubtful; see the notes after them.", "structure": {"cell": {"a": 6.698, "b": 11.601, "c": 6.698, "beta": 109.46}, "sites": [["Mg", "2a", 0, 0, 0], ["Mg", "4g", 0, 0.3337, 0], ["Mg", "4h", 0, 0.1668, 0.5], ["Mn", "2d", 0, 0.5, 0.5], ["Se", "4i", 0.2504, 0, 0.7493], ["Se", "8j", 0.2495, 0.3336, 0.7495]], "relaxed_in": "r²SCAN", "before_relaxation": {"source": "a calculated one from the Alexandria database", "space_group": "C2/m", "cell": {"a": 6.737, "b": 11.663, "c": 6.735, "beta": 109.56}, "sites": [["Mg", "2a", 0, 0, 0], ["Mg", "4g", 0, 0.3337, 0], ["Mg", "4h", 0, 0.1667, 0.5], ["Mn", "2d", 0, 0.5, 0.5], ["Se", "4i", 0.2509, 0, 0.7484], ["Se", "8j", 0.2484, 0.3343, 0.7487]]}}, "values": {"formation_energy_eV_per_atom": -1.364, "energy_above_hull_meV_per_atom": 20, "cohesive_energy_eV_per_atom": 3.61, "band_gap_eV": 2.13, "gap_is_direct": true, "least_direct_gap_eV": 2.13, "density_g_per_cm3": 4.4, "volume_Å3_per_atom": 20.45, "magnetic_order": "antiferromagnetic", "kind_of_order_is_decided_in_this_method": true, "net_moment_μB_per_formula_unit": 0.0, "dimensions_of_bonding": 3, "is_polar": false, "nearest_neighbours_Å": {"Mg–Se": 2.73, "Mn–Se": 2.73}, "neighbours": {"Mg1": "6 Se (4 at 2.73 and 2 at 2.74 Å) [MgSe₆ octahedron]", "Mg2": "6 Se (4 at 2.73 and 2 at 2.74 Å) [MgSe₆ octahedron]", "Mg3": "6 Se at 2.73 Å [MgSe₆ octahedron]", "Mn": "6 Se at 2.73 Å [MnSe₆ octahedron]", "Se1": "1 Mn at 2.73 Å and 5 Mg (4 at 2.73 and 1 at 2.74 Å)", "Se2": "1 Mn at 2.73 Å and 5 Mg (4 at 2.73 and 1 at 2.74 Å)"}, "shortest_distances_of_other_pairs_Å": {"Mg–Mg": 3.86, "Mg–Mn": 3.86}, "lowest_mixture_of_other_formulas": [{"formula": "MgSe", "space_group": "P6_3mc", "share_of_atoms": 0.833, "formation_energy_eV_per_atom": -1.473, "structure_is_from": "the Materials Project"}, {"formula": "MnSe", "space_group": "F-43m", "share_of_atoms": 0.167, "formation_energy_eV_per_atom": -0.94, "structure_is_from": "the Materials Project"}], "energy_above_that_mixture_meV_per_atom": 20}, "notes_on_the_results": {"notes": ["Through their 6 Se, Mg1 and Mg2 each share edges with 10 Mg and 2 Mn, and corners with 4 Mg (Mg–Se–Mg 180°) and 2 Mn. Through its 6 Se, Mg3 shares edges with 9 Mg and 3 Mn, and corners with 6 Mg (Mg–Se–Mg 180°). Through its 6 Se, Mn shares edges with 12 Mg, and corners with 6 Mg.", "The MgSe in the mixture lies 11 meV per atom below a measured form, which is in space group Fm-3m (COD 9008673).", "The MnSe in the mixture lies 40 meV per atom below its usual form, which is in space group Fm-3m (COD 1541251).", "The relaxed crystal is itself among the listed phases, one from Alexandria.", "Without a U, the gap in r²SCAN of a compound with moments on an open d shell can be several times too narrow."]}, "run_times": {"relaxation_and_ground_state": ["The learned potential PET-OMat, first guess at the structure, which DFT may not use (12 atoms): 12 s on 4 vCPUs (AMD EPYC).", "r²SCAN single point, 7 runs (spin-polarised): from 14 s (12 atoms, 48 k-points, light settings) to 25 s (24 atoms, 20 k-points, light settings) on 4 vCPUs (AMD EPYC), summing to 2.2 min.", "r²SCAN single point, 5 runs (spin-polarised): from 7 s (24 atoms, 18 k-points, light settings) to 39 s (24 atoms, 96 k-points) on 16 vCPUs (AMD EPYC), summing to 86 s.", "r²SCAN relaxation (12 atoms, 36 k-points, spin-polarised, 5 steps): 10 s on 16 vCPUs (AMD EPYC).", "r²SCAN single point with band energies, 2 runs (24 atoms, 96 k-points, spin-polarised): 58 s (bands at 68 k-points) and 73 s (bands at 103 k-points) on 16 vCPUs (AMD EPYC).", "Together these used 70 vCPU-minutes."]}}